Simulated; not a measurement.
{"formula": "GaAlO3", "space_group": "R32", "property": "point defect", "of": {"defect": "interstitial H"}, "method": {"name": "DD-RSH-CAM supercell at one k-point, with the atoms relaxed from where r²SCAN left them after a search in PBEsol, and corrected for its size, with r²SCAN's changes of energy in a larger supercell of 190 atoms", "program": "VASP 6.6.1, with our DFT code for the band gap and the permittivities, and pydefect 0.10.1 for the correction", "known_error": "Hydrogen's levels were 0.13 eV from measured ones on average in eight semiconductors, though in wide gaps it came out deep where a shallow state is also seen; those tests had no larger supercell and no relaxation in the hybrid."}, "notes": ["Charges from +1 to −1 were calculated, in a supercell of 80 atoms whose images lie 9.8 Å apart. There, at one mean-value k-point, away from Γ, VASP relaxed 15 defect structures with PBEsol, and then, with r²SCAN, the best at each charge that the defect held. A relaxation stops, often at its first step in the second functional, once it is predicted to gain under 4 meV more in the first or 8 meV in the second, and that gain is counted. One that runs out of steps may have up to 50 meV left. The size correction (after Kumagai and Oba) uses a static permittivity of 10.7 to 14.9 by axis.", "Only its likeliest places were calculated, so a lower one may have been missed. Only the nearest neighbours are listed, so longer bonds may be left out.", "In our tests on nine oxides of Zn, Cd or main-group metals, DD-RSH-CAM's gap was always wider than the measured one, by 0.7 eV on average. So this gap may be too wide, and levels may lie nearer one edge or both than is given.", "The remaining notes are on the crystal's structure and ground state.", "The gap in r²SCAN is typically 20 to 30% too narrow, by our tests."], "values": {"host_band_gap_eV": 7.67, "stable_charges": [1, -1], "transition_levels": [{"charges": "+1/-1", "above_valence_band_eV": 6.41, "below_conduction_band_eV": 1.26}]}, "structure": {"cell": {"a": 4.876, "c": 13.212}, "sites": [["Ga", "6c", 0, 0, 0.1043], ["Al", "6c", 0, 0, 0.3971], ["O", "9d", 0.3165, 0, 0], ["O", "9e", 0.7055, 0, 0.5]], "relaxed_in": "r²SCAN", "starting_structure": "an ordered model of a disordered alloy, made by putting other elements into a structure from the Materials Project or the Crystallography Open Database and relaxing it with the learned potential PET-OMat"}, "ground_state": {"method": "r²SCAN", "program": "our DFT code", "energy_above_hull_meV_per_atom": 20, "magnetic_order": "none"}, "notes_on_the_results": {"notes": ["VASP then relaxed the perfect cell and four of the defect's structures in DD-RSH-CAM, on the same lattice. The perfect cell's atoms moved by up to 0.01 Å, which gained 0.02 eV, and the defect's structures were given the same moves beforehand. The valence-band top is the perfect cell's highest level, moved by r²SCAN's step from its k-point to the true top. The gap of 7.67 eV is DD-RSH-CAM's by our DFT code on r²SCAN's structure, plus the 0.02 eV by which relaxing widened it at the cell's k-point. DD-RSH-CAM's share of exact exchange falls from 100% at short range to 29% at long range, which is the inverse of the crystal's electronic permittivity, and is half way between at 0.3 Å.", "With r²SCAN, VASP also relaxed the states that are stable or nearly so in a larger supercell, of 190 atoms whose images lie 13.0 Å apart, and corrected them likewise. That changed their energies by +0.01 eV at +1, −0.03 eV at 0 and −0.02 eV at −1. DD-RSH-CAM wasn't run in that cell, and its energies at those charges are given the same changes.", "As the Fermi level rises through the gap, the defect's charge goes from +1 to −1. (+1/−1) lies 6.41 eV above the valence-band top and 1.26 eV below the conduction-band bottom. It takes more than one electron at once (negative U), and there the charge 0 lies 0.89 eV higher.", "Counting from the valence-band top, the study from r²SCAN's energies, in HSE06's gap of 6.0 eV, has (+1/−1) at 5.12 eV. That puts (+1/−1) 0.91 eV below HSE06's conduction-band bottom.", "At a charge of +1, it has 1 O at 0.97 Å. At a charge of −1, it has 1 Ga at 1.59 Å and 1 Al at 1.80 Å.", "The defect's own relaxation in DD-RSH-CAM gained 0.03 eV at +1, 0.01 eV at 0 and 0.02 eV at −1.", "From H₂ gas at 1000 K and 1 bar, whatever else that would form, H⁺ costs −3.08 eV with the Fermi level at the valence-band top."]}, "run_times": {"this_property": ["Our DFT code, r²SCAN DFPT permittivity and Born charges with their ground state (10 atoms, 100 k-points, further k-points of its own for the field's response): 13 s on 4 vCPUs (AMD EPYC).", "Our DFT code, RPA@r²SCAN dielectric matrix at one q-point with its ground state (10 atoms, 9 k-points, 814 empty bands, 150 eV screening cutoff): 17 s on 4 vCPUs (AMD EPYC).", "Our DFT code, DD-RSH-CAM single point (10 atoms, 4×4×4 k-mesh): 12 s on 16 vCPUs (AMD EPYC).", "Our DFT code, DD-RSH-CAM's screened stand-in single point with band energies (10 atoms, 4×4×4 k-mesh, bands at 3 k-points): 25 s on 16 vCPUs (AMD EPYC).", "Our DFT code, r²SCAN single point (10 atoms, 100 k-points): 5 s on 4 vCPUs (AMD EPYC).", "Our DFT code, HSE06 single point with band energies (10 atoms, 4×4×4 k-mesh, bands at 3 k-points): 18 s on 16 vCPUs (AMD EPYC).", "Our DFT code, r²SCAN single point with band energies (10 atoms, 6×6×6 k-mesh, bands at 4 k-points): 8 s on 4 vCPUs (AMD EPYC).", "Our DFT code, r²SCAN DFPT Γ-point phonons, permittivity and Born charges with their ground state (10 atoms, 100 k-points, further k-points of its own for the field's response): 11 s on 16 vCPUs (AMD EPYC).", "pydefect, finite-size charge corrections, 24 runs: 2 to 3 s each on 4 vCPUs (AMD EPYC), summing to 61 s.", "Its runs, timed or not, include those on the perfect crystal, and the semilocal search for the defect's structures."]}}